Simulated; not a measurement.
{"material": "amorphous ErNbO₄ on Si₃Ge", "family": "amorphous insulators on silicon, germanium and other cubic channels", "design": {"channel": "Si3Ge", "host": "Nb", "guest": "Er", "share": 0.5, "nitrogen": 0}, "what": "one periodic stack of amorphous ErNbO₄ and Si₃Ge(001), with two interfaces", "formula": "Er19Nb19Ge24O92Si64", "method": "A stack is periodic, with two abrupt interfaces on Si₃Ge(001), and has no native oxide, interlayer, hydrogen or fixed charge. The insulator has just enough extra anions to take the electrons of the faces' cut bonds. The channel is an unstrained, ordered cell of eight atoms, and not a random alloy. The insulator was melted and quenched between the faces by the learned potential PET-MAD, with every mass set to 25 u, under restraints that keep the channel whole, its back bonds free of anions, the anions apart and the film unpolarised. Then r²SCAN relaxed it for up to about eight steps at one k-point, with the channel's inner planes held, and lined up the two sides by the potentials at their atoms. The insulator's edges are medians over 6 cells of the glass alone, which PET-MAD quenched and r²SCAN relaxed. They are from PBE0 with 1/ε∞ of exact exchange, in one snapshot of PET-MAD's zero-point and 300 K vibrations. The channel's edges are HSE06's at r²SCAN's lattice, with the valence edge raised as spin–orbit coupling raises r²SCAN's. The code is our DFT code, but for the channel's lattice and spin–orbit shift and the glass's ε∞, which are VASP's.", "check_against_measurements": {"summary": "This method failed its check, against internal photoemission from one group on 12 channels and photoemission from seven groups on silicon. Between channels, a change in the insulator's conduction edge over the channel's valence edge was 0.68 eV off (root mean square), where 0.5 was allowed and predicting no change gives 0.70. A change of insulator was 0.69 eV off for electrons, against 0.64, and 0.87 for holes, against 0.92. Without silica, both were about twice as far off as predicting no change. Against internal photoemission, the conduction edges of insulators other than silica lay 0.5 eV too low on silicon, on average, and 0.5 eV too high on germanium. Barriers for holes were 0.7 eV too high on average, and Al₂O₃'s and HfO₂'s on silicon 0.9 to 2.3 eV too high. Nine of the alloy channels weren't compared, SiGe among them. The channel's gap, which the barrier for electrons subtracts, is unchecked, as are the density, the permittivity and the bonds.", "properties": {}}, "known_limit": "Where our DFT code holds a lanthanide's 4f shell in the core, it uses pslibrary's PAW files with an added f projector. That projector was set by agreement with VASP, so a repeat in VASP isn't wholly independent.", "caveats": ["The potential feels no long-range field, and it sets where the ions near the interface end up, and so the interface's dipole. Melting eight pairs again in r²SCAN moved their mean barriers by up to 0.7 eV, and the standard errors leave that out.", "A stack has a gap if r²SCAN gives it over 0.3 eV at its one k-point. The others are averaged in, and the mean is unsound if they are the majority.", "The learned potential treated Er as Y. DFT has Er with its 4f shell in the core, so the edges leave out any 4f levels.", "By our own rule, a cell is partly crystallised if its cations' strongest Bragg peak is over half a perfect crystal's. Glassy ones have 0.15 to 0.4 of it, and some lie between.", "The hybrid's gaps of these glasses can miss those of real films by about 2 eV either way. Silica's is 9.9 eV against a measured 8.9 (Afanas'ev and Stesmans, 2000)."], "this_stack": {"electron_barrier_ev": 0.845, "hole_barrier_ev": 3.603, "r2scan_gap_at_one_k_point_ev": 0.658}, "mean_of_all_stacks": {"electron_barrier_ev": 0.683, "hole_barrier_ev": 3.765, "percent_with_a_gap": 60.0}, "partly_crystallised": false, "strongest_bragg_peak_of_the_cations": 0.234, "mean_atom_of_the_channel_faces": {"bonds_to_insulator_anions": 2.062, "bonds_to_insulator_cations": 0.0, "bonds_along_the_face": 0.0, "share_with_under_four_bonds": 0.0}, "largest_force_left_ev_angstrom": 0.543, "quench_ps": 13.8, "structure_from_learned_potential": {"lattice_angstrom": [[10.99, 0.0, 0.0], [0.0, 10.99, 0.0], [0.0, 0.0, 33.178]], "sites_fractional": [["Si", 0.0424, 0.0173, 0.4223], ["Si", 0.2282, 0.2433, 0.4101], ["Si", 0.0036, 0.5302, 0.4156], ["Si", 0.226, 0.7217, 0.4206], ["Si", 0.5061, 0.0339, 0.4147], ["Si", 0.727, 0.2248, 0.4179], ["Si", 0.5162, 0.5304, 0.4181], ["Si", 0.7266, 0.7341, 0.415], ["Ge", 0.1073, 0.3812, 0.3739], ["Si", 0.376, 0.1393, 0.37], ["Ge", 0.1301, 0.8729, 0.3769], ["Si", 0.3738, 0.6292, 0.3756], ["Ge", 0.62, 0.3745, 0.3776], ["Si", 0.8811, 0.1195, 0.38], ["Ge", 0.6123, 0.8773, 0.3763], ["Si", 0.8728, 0.6378, 0.3725], ["Si", 0.9929, 0.2459, 0.3329], ["Ge", 0.2538, 1.0, 0.3319], ["Si", 0.0022, 0.7551, 0.3319], ["Ge", 0.2495, 0.4999, 0.3329], ["Si", 0.5034, 0.2565, 0.3304], ["Ge", 0.7516, 0.9988, 0.3345], ["Si", 0.4951, 0.751, 0.3322], ["Ge", 0.751, 0.4999, 0.333], ["Si", 0.1236, 0.1264, 0.2898], ["Si", 0.3764, 0.3736, 0.2898], ["Si", 0.1236, 0.6264, 0.2898], ["Si", 0.3764, 0.8736, 0.2898], ["Si", 0.6236, 0.1264, 0.2898], ["Si", 0.8764, 0.3736, 0.2898], ["Si", 0.6236, 0.6264, 0.2898], ["Si", 0.8764, 0.8736, 0.2898], ["Si", 0.9986, 0.0014, 0.2493], ["Si", 0.2514, 0.2486, 0.2493], ["Si", 0.9986, 0.5014, 0.2493], ["Si", 0.2514, 0.7486, 0.2493], ["Si", 0.4986, 0.0014, 0.2493], ["Si", 0.7514, 0.2486, 0.2493], ["Si", 0.4986, 0.5014, 0.2493], ["Si", 0.7514, 0.7486, 0.2493], ["Ge", 0.1236, 0.3736, 0.2079], ["Si", 0.3764, 0.1264, 0.2079], ["Ge", 0.1236, 0.8736, 0.2079], ["Si", 0.3764, 0.6264, 0.2079], ["Ge", 0.6236, 0.3736, 0.2079], ["Si", 0.8764, 0.1264, 0.2079], ["Ge", 0.6236, 0.8736, 0.2079], ["Si", 0.8764, 0.6264, 0.2079], ["Si", 0.9986, 0.2486, 0.1656], ["Ge", 0.2514, 0.0014, 0.1656], ["Si", 0.9986, 0.7486, 0.1656], ["Ge", 0.2514, 0.5014, 0.1656], ["Si", 0.4986, 0.2486, 0.1656], ["Ge", 0.7514, 0.0014, 0.1656], ["Si", 0.4986, 0.7486, 0.1656], ["Ge", 0.7514, 0.5014, 0.1656], ["Si", 0.1236, 0.1264, 0.1242], ["Si", 0.3764, 0.3736, 0.1242], ["Si", 0.1236, 0.6264, 0.1242], ["Si", 0.3764, 0.8736, 0.1242], ["Si", 0.6236, 0.1264, 0.1242], ["Si", 0.8764, 0.3736, 0.1242], ["Si", 0.6236, 0.6264, 0.1242], ["Si", 0.8764, 0.8736, 0.1242], ["Si", 0.9958, 0.0059, 0.0815], ["Si", 0.2497, 0.2487, 0.0832], ["Si", 0.0009, 0.5002, 0.0849], ["Si", 0.2506, 0.7496, 0.0825], ["Si", 0.498, 0.004, 0.0836], ["Si", 0.7444, 0.2539, 0.082], ["Si", 0.5011, 0.4997, 0.0802], ["Si", 0.7497, 0.749, 0.0846], ["Ge", 0.1205, 0.3734, 0.0425], ["Si", 0.3841, 0.1375, 0.0417], ["Ge", 0.1199, 0.8728, 0.0415], ["Si", 0.3763, 0.6291, 0.0392], ["Ge", 0.6128, 0.3619, 0.0347], ["Si", 0.8697, 0.1352, 0.0397], ["Ge", 0.623, 0.8719, 0.0437], ["Si", 0.8757, 0.6244, 0.0462], ["Si", 0.9724, 0.2817, 1.0], ["Ge", 0.2743, 0.9898, 0.0033], ["Si", 0.989, 0.7457, 0.0033], ["Ge", 0.2681, 0.478, 0.9997], ["Si", 0.4902, 0.2362, 0.9862], ["Ge", 0.7201, 0.0216, 0.9993], ["Si", 0.4835, 0.7734, 0.9994], ["Ge", 0.766, 0.4908, 0.0005], ["O", 0.9234, 0.3913, 0.8042], ["Er", 0.8485, 0.842, 0.6872], ["Nb", 0.1212, 0.3574, 0.5506], ["O", 0.5027, 0.2257, 0.5191], ["O", 0.0997, 0.8976, 0.8186], ["O", 0.737, 0.5712, 0.8682], ["O", 0.7625, 0.2709, 0.4636], ["O", 0.8731, 0.9558, 0.8677], ["O", 0.1192, 0.6187, 0.4269], ["O", 0.5799, 0.0996, 0.985], ["O", 0.1672, 0.6507, 0.7976], ["O", 0.0031, 0.5449, 0.7339], ["O", 0.206, 0.3857, 0.7903], ["O", 0.7277, 0.2763, 0.5544], ["O", 0.0011, 0.1697, 0.8781], ["O", 0.0736, 0.3697, 0.6024], ["O", 0.3853, 0.3679, 0.9853], ["O", 0.8456, 0.6602, 0.6396], ["Er", 0.16, 0.3851, 0.7262], ["O", 0.3076, 0.7024, 0.6562], ["Er", 0.5323, 0.3279, 0.5742], ["O", 0.2482, 0.0187, 0.657], ["O", 0.5779, 0.6499, 0.6331], ["O", 0.8682, 0.0371, 0.7949], ["Nb", 0.0123, 0.0343, 0.8375], ["O", 0.6341, 0.6205, 0.4258], ["Er", 0.7421, 0.8381, 0.5171], ["Nb", 0.436, 0.8821, 0.5457], ["Er", 0.0847, 0.3259, 0.8439], ["O", 0.7369, 0.7227, 0.5708], ["O", 0.0375, 0.9557, 0.4665], ["O", 0.8925, 0.8869, 0.62], ["O", 0.2604, 0.224, 0.71], ["Nb", 0.9106, 0.6855, 0.5828], ["Er", 0.0962, 0.6117, 0.9127], ["O", 0.227, 0.2262, 0.5447], ["O", 0.8807, 0.3849, 0.9826], ["Nb", 0.2589, 0.8817, 0.8571], ["O", 0.3969, 0.9313, 0.8841], ["O", 0.9652, 0.2613, 0.7311], ["O", 0.5213, 0.7228, 0.5343], ["Nb", 0.2807, 0.5309, 0.8095], ["O", 0.8488, 0.0349, 0.7086], ["O", 0.7437, 0.5246, 0.7857], ["O", 0.4575, 0.7522, 0.7305], ["Er", 0.5889, 0.6054, 0.7574], ["O", 0.2974, 0.5396, 0.7317], ["O", 0.4181, 0.2212, 0.608], ["Nb", 0.8674, 0.5344, 0.8318], ["O", 0.2103, 0.7523, 0.8855], ["O", 0.1466, 0.4955, 0.6681], ["O", 0.57, 0.9998, 0.8063], ["O", 0.0252, 0.9783, 0.932], ["Er", 0.6758, 0.1419, 0.5095], ["O", 0.436, 0.5256, 0.5736], ["Er", 0.8612, 0.3448, 0.5985], ["O", 0.1892, 0.79, 0.7359], ["O", 0.5529, 0.7523, 0.9563], ["Nb", 0.8893, 0.8876, 0.9247], ["O", 0.142, 0.1289, 0.4268], ["Nb", 0.2559, 0.0592, 0.7093], ["Nb", 0.642, 0.6402, 0.9112], ["Er", 0.3714, 0.3936, 0.9158], ["O", 0.6197, 0.7852, 0.7842], ["O", 0.3962, 0.9954, 0.7363], ["O", 0.2525, 0.4878, 0.8628], ["Nb", 0.6982, 0.5687, 0.6633], ["O", 0.8717, 0.4555, 0.67], ["O", 0.92, 0.8323, 0.753], ["Nb", 0.5981, 0.6034, 0.574], ["O", 0.8967, 0.5326, 0.5614], ["O", 0.9888, 0.4884, 0.8716], ["O", 0.9346, 0.6721, 0.8088], ["O", 0.682, 0.4609, 0.6109], ["Er", 0.7332, 0.8938, 0.8253], ["O", 0.2889, 0.2982, 0.4501], ["Er", 0.3567, 0.6028, 0.507], ["O", 0.1755, 0.0303, 0.8719], ["Nb", 0.4803, 0.8932, 0.7763], ["O", 0.0133, 0.7302, 0.6932], ["O", 0.7159, 0.6964, 0.7031], ["O", 0.6543, 0.509, 0.5324], ["O", 0.9093, 0.1545, 0.6107], ["O", 0.2337, 0.5032, 0.9479], ["O", 0.6554, 0.8094, 0.8871], ["Er", 0.3447, 0.1584, 0.4907], ["O", 0.4824, 0.2375, 0.9369], ["Er", 0.5359, 0.9447, 0.9292], ["O", 0.2632, 0.751, 0.468], ["O", 0.3549, 0.8411, 0.8083], ["Er", 0.1373, 0.8695, 0.5152], ["O", 0.2473, 0.0626, 0.9559], ["O", 0.9287, 0.7364, 0.9071], ["O", 0.3943, 0.887, 0.9833], ["Er", 0.8198, 0.4246, 0.5023], ["O", 0.8198, 0.0128, 0.539], ["O", 0.5067, 0.55, 0.905], ["Nb", 0.9514, 0.096, 0.747], ["O", 0.4234, 0.0118, 0.4536], ["O", 0.2032, 0.5072, 0.5401], ["Er", 0.2904, 0.0892, 0.5959], ["Er", 0.8409, 0.4186, 0.7411], ["O", 0.7275, 0.5694, 0.9548], ["O", 0.0433, 0.219, 0.9628], ["Nb", 0.13, 0.1353, 0.9216], ["Nb", 0.002, 0.5781, 0.6677], ["O", 0.4369, 0.9373, 0.5956], ["O", 0.7377, 0.9757, 0.9462], ["O", 0.2881, 0.7526, 0.5527], ["O", 0.6255, 0.1176, 0.4326], ["O", 0.4437, 0.5563, 0.8004], ["O", 0.092, 0.9979, 0.5688], ["O", 0.9335, 0.4903, 0.4556], ["O", 0.9685, 0.3196, 0.5303], ["O", 0.9574, 0.7906, 0.5408], ["O", 0.6512, 0.4672, 0.7068], ["O", 0.3067, 0.9868, 0.5284], ["Nb", 0.9295, 0.0118, 0.584], ["Nb", 0.309, 0.6956, 0.7111], ["O", 0.4532, 0.511, 0.4612], ["O", 0.0712, 0.6635, 0.975], ["O", 0.2147, 0.2656, 0.8982], ["O", 0.8889, 0.835, 0.9828], ["O", 0.0602, 0.6492, 0.6133], ["O", 0.5793, 0.957, 0.5226], ["Nb", 0.0372, 0.7175, 0.7591], ["Er", 0.2569, 0.6113, 0.6018], ["O", 0.0628, 0.1563, 0.8009], ["O", 0.0996, 0.0239, 0.7302], ["O", 0.7723, 0.791, 0.457]]}, "structure_after_r2scan": {"lattice_angstrom": [[10.99, 0.0, 0.0], [0.0, 10.99, 0.0], [0.0, 0.0, 33.178]], "sites_fractional": [["Si", 0.0293, 0.0092, 0.4228], ["Si", 0.221, 0.2298, 0.4135], ["Si", 0.0073, 0.5238, 0.4148], ["Si", 0.2239, 0.7195, 0.4162], ["Si", 0.5095, 0.0219, 0.4186], ["Si", 0.7272, 0.2197, 0.4165], ["Si", 0.5174, 0.5263, 0.4156], ["Si", 0.7286, 0.7227, 0.4102], ["Ge", 0.1094, 0.3712, 0.375], ["Si", 0.3743, 0.1293, 0.3747], ["Ge", 0.122, 0.8707, 0.3766], ["Si", 0.3746, 0.6263, 0.3741], ["Ge", 0.6185, 0.3684, 0.3772], ["Si", 0.8791, 0.1168, 0.3797], ["Ge", 0.6116, 0.8722, 0.3764], ["Si", 0.8756, 0.627, 0.3707], ["Si", 0.9922, 0.2431, 0.3325], ["Ge", 0.2519, 0.9977, 0.3325], ["Si", 0.9994, 0.7514, 0.3309], ["Ge", 0.2477, 0.4961, 0.3328], ["Si", 0.497, 0.2489, 0.3316], ["Ge", 0.7496, 0.9973, 0.3341], ["Si", 0.4943, 0.7499, 0.3312], ["Ge", 0.7488, 0.4949, 0.3319], ["Si", 0.1236, 0.1264, 0.2898], ["Si", 0.3764, 0.3736, 0.2898], ["Si", 0.1236, 0.6264, 0.2898], ["Si", 0.3764, 0.8736, 0.2898], ["Si", 0.6236, 0.1264, 0.2898], ["Si", 0.8764, 0.3736, 0.2898], ["Si", 0.6236, 0.6264, 0.2898], ["Si", 0.8764, 0.8736, 0.2898], ["Si", 0.9986, 0.0014, 0.2493], ["Si", 0.2514, 0.2486, 0.2493], ["Si", 0.9986, 0.5014, 0.2493], ["Si", 0.2514, 0.7486, 0.2493], ["Si", 0.4986, 0.0014, 0.2493], ["Si", 0.7514, 0.2486, 0.2493], ["Si", 0.4986, 0.5014, 0.2493], ["Si", 0.7514, 0.7486, 0.2493], ["Ge", 0.1236, 0.3736, 0.2079], ["Si", 0.3764, 0.1264, 0.2079], ["Ge", 0.1236, 0.8736, 0.2079], ["Si", 0.3764, 0.6264, 0.2079], ["Ge", 0.6236, 0.3736, 0.2079], ["Si", 0.8764, 0.1264, 0.2079], ["Ge", 0.6236, 0.8736, 0.2079], ["Si", 0.8764, 0.6264, 0.2079], ["Si", 0.9986, 0.2486, 0.1656], ["Ge", 0.2514, 0.0014, 0.1656], ["Si", 0.9986, 0.7486, 0.1656], ["Ge", 0.2514, 0.5014, 0.1656], ["Si", 0.4986, 0.2486, 0.1656], ["Ge", 0.7514, 0.0014, 0.1656], ["Si", 0.4986, 0.7486, 0.1656], ["Ge", 0.7514, 0.5014, 0.1656], ["Si", 0.1236, 0.1264, 0.1242], ["Si", 0.3764, 0.3736, 0.1242], ["Si", 0.1236, 0.6264, 0.1242], ["Si", 0.3764, 0.8736, 0.1242], ["Si", 0.6236, 0.1264, 0.1242], ["Si", 0.8764, 0.3736, 0.1242], ["Si", 0.6236, 0.6264, 0.1242], ["Si", 0.8764, 0.8736, 0.1242], ["Si", 0.999, 0.0022, 0.0814], ["Si", 0.2511, 0.2477, 0.083], ["Si", 0.0029, 0.4985, 0.0851], ["Si", 0.2518, 0.7484, 0.0824], ["Si", 0.5007, 0.0021, 0.0835], ["Si", 0.7471, 0.2516, 0.0818], ["Si", 0.5023, 0.4974, 0.0802], ["Si", 0.7509, 0.7479, 0.0849], ["Ge", 0.1229, 0.3732, 0.0417], ["Si", 0.3865, 0.1356, 0.0416], ["Ge", 0.1223, 0.8698, 0.0399], ["Si", 0.3777, 0.6266, 0.0391], ["Ge", 0.6157, 0.3609, 0.0345], ["Si", 0.8736, 0.1318, 0.0396], ["Ge", 0.6256, 0.8695, 0.0429], ["Si", 0.878, 0.6237, 0.0468], ["Si", 0.9747, 0.2797, 0.0002], ["Ge", 0.2805, 0.986, 0.0042], ["Si", 0.9922, 0.7383, 0.003], ["Ge", 0.2702, 0.4783, 0.9987], ["Si", 0.4919, 0.2351, 0.9869], ["Ge", 0.7217, 0.0215, 0.9997], ["Si", 0.4867, 0.7693, 0.9992], ["Ge", 0.7717, 0.4889, 0.0024], ["O", 0.9283, 0.3655, 0.8093], ["Er", 0.8733, 0.7928, 0.6814], ["Nb", 0.1302, 0.3552, 0.55], ["O", 0.5186, 0.2173, 0.5182], ["O", 0.1258, 0.8872, 0.8205], ["O", 0.7585, 0.5709, 0.869], ["O", 0.768, 0.2644, 0.4623], ["O", 0.8828, 0.9517, 0.8661], ["O", 0.1245, 0.6113, 0.4271], ["O", 0.5808, 0.0948, 0.984], ["O", 0.1959, 0.6272, 0.7939], ["O", 0.0212, 0.4972, 0.7421], ["O", 0.2226, 0.3575, 0.7902], ["O", 0.7412, 0.2696, 0.5499], ["O", 0.0159, 0.1621, 0.8759], ["O", 0.0691, 0.3802, 0.6015], ["O", 0.3855, 0.3659, 0.985], ["O", 0.8569, 0.6326, 0.6306], ["Er", 0.1703, 0.3489, 0.7282], ["O", 0.3286, 0.659, 0.652], ["Er", 0.5529, 0.3292, 0.5718], ["O", 0.283, 0.0064, 0.6523], ["O", 0.6175, 0.6172, 0.6172], ["O", 0.8904, 0.9981, 0.7904], ["Nb", 0.0301, 0.0202, 0.8379], ["O", 0.6353, 0.6143, 0.4255], ["Er", 0.8139, 0.8509, 0.505], ["Nb", 0.4631, 0.8942, 0.5249], ["Er", 0.1002, 0.3125, 0.8434], ["O", 0.7554, 0.7252, 0.5544], ["O", 0.0104, 0.9439, 0.4673], ["O", 0.9123, 0.8583, 0.615], ["O", 0.2853, 0.2001, 0.7111], ["Nb", 0.915, 0.6765, 0.5766], ["Er", 0.1046, 0.612, 0.9133], ["O", 0.2398, 0.2261, 0.5472], ["O", 0.8819, 0.382, 0.9828], ["Nb", 0.2755, 0.8716, 0.8587], ["O", 0.4133, 0.9311, 0.8839], ["O", 0.9741, 0.2264, 0.731], ["O", 0.5145, 0.7215, 0.5197], ["Nb", 0.3102, 0.5039, 0.8041], ["O", 0.8819, 0.9875, 0.7036], ["O", 0.7679, 0.5129, 0.7852], ["O", 0.4687, 0.7202, 0.7299], ["Er", 0.6211, 0.5898, 0.7523], ["O", 0.3077, 0.5028, 0.7304], ["O", 0.4425, 0.2093, 0.602], ["Nb", 0.8852, 0.5212, 0.8333], ["O", 0.2321, 0.7418, 0.8878], ["O", 0.1633, 0.4467, 0.67], ["O", 0.5866, 0.9762, 0.8049], ["O", 0.0217, 0.9855, 0.934], ["Er", 0.6876, 0.1348, 0.5068], ["O", 0.4422, 0.5337, 0.5647], ["Er", 0.8675, 0.3195, 0.5966], ["O", 0.1995, 0.7479, 0.7272], ["O", 0.5559, 0.7468, 0.9556], ["Nb", 0.8936, 0.8865, 0.9248], ["O", 0.136, 0.1142, 0.4309], ["Nb", 0.2833, 0.0367, 0.7061], ["Nb", 0.6527, 0.6352, 0.9118], ["Er", 0.379, 0.3897, 0.9164], ["O", 0.641, 0.7636, 0.7829], ["O", 0.4185, 0.9679, 0.734], ["O", 0.2927, 0.4689, 0.8578], ["Nb", 0.7262, 0.5251, 0.6569], ["O", 0.893, 0.4282, 0.6609], ["O", 0.9457, 0.7827, 0.7447], ["Nb", 0.5993, 0.6215, 0.5603], ["O", 0.9007, 0.521, 0.5576], ["O", 0.0148, 0.4794, 0.8708], ["O", 0.9622, 0.6504, 0.8084], ["O", 0.6908, 0.3915, 0.6204], ["Er", 0.7421, 0.8749, 0.8275], ["O", 0.2747, 0.291, 0.4541], ["Er", 0.3473, 0.6028, 0.4987], ["O", 0.1837, 0.0158, 0.8757], ["Nb", 0.4978, 0.8673, 0.7753], ["O", 0.0246, 0.6591, 0.6864], ["O", 0.7226, 0.6704, 0.6938], ["O", 0.6652, 0.4958, 0.5337], ["O", 0.9265, 0.1396, 0.6124], ["O", 0.2429, 0.5046, 0.9461], ["O", 0.6684, 0.8052, 0.8874], ["Er", 0.3541, 0.1653, 0.4926], ["O", 0.4874, 0.2378, 0.9374], ["Er", 0.5431, 0.9401, 0.9315], ["O", 0.2644, 0.7576, 0.4633], ["O", 0.3764, 0.8232, 0.8097], ["Er", 0.1536, 0.873, 0.5112], ["O", 0.251, 0.0594, 0.9567], ["O", 0.9481, 0.7404, 0.9054], ["O", 0.3991, 0.8838, 0.9824], ["Er", 0.8312, 0.4109, 0.5013], ["O", 0.8493, 0.0195, 0.5392], ["O", 0.5223, 0.5408, 0.9045], ["Nb", 0.9719, 0.0567, 0.7435], ["O", 0.4446, 0.9964, 0.4632], ["O", 0.2102, 0.5025, 0.537], ["Er", 0.321, 0.0728, 0.591], ["Er", 0.8593, 0.3871, 0.7462], ["O", 0.7355, 0.5672, 0.9555], ["O", 0.0474, 0.2232, 0.9618], ["Nb", 0.1361, 0.1337, 0.9227], ["Nb", 0.0353, 0.5287, 0.6504], ["O", 0.4697, 0.9312, 0.5772], ["O", 0.741, 0.9727, 0.9464], ["O", 0.2918, 0.757, 0.5437], ["O", 0.6279, 0.112, 0.4332], ["O", 0.4723, 0.5254, 0.7919], ["O", 0.1119, 0.991, 0.5688], ["O", 0.9395, 0.4846, 0.4558], ["O", 0.9829, 0.3093, 0.5285], ["O", 0.9868, 0.7812, 0.5369], ["O", 0.6899, 0.4444, 0.7064], ["O", 0.3118, 0.9936, 0.5244], ["Nb", 0.9508, 0.9995, 0.5844], ["Nb", 0.3265, 0.6555, 0.7076], ["O", 0.4523, 0.503, 0.4586], ["O", 0.0707, 0.6522, 0.9745], ["O", 0.2229, 0.2621, 0.898], ["O", 0.8927, 0.8252, 0.9807], ["O", 0.0811, 0.6303, 0.6039], ["O", 0.6275, 0.9405, 0.5129], ["Nb", 0.0577, 0.6659, 0.7552], ["Er", 0.278, 0.628, 0.5907], ["O", 0.0763, 0.1364, 0.7999], ["O", 0.1295, 0.9972, 0.7279], ["O", 0.7911, 0.7789, 0.4497]]}, "definitions": "The barrier for holes is the channel's valence edge less the insulator's, and that for electrons is the insulator's conduction edge less the channel's. By our own rule, the glass's valence edge passes over one filled level for every 20 anions, which in oxides usually puts it 0.2 to 0.7 eV under the highest, and with nitrogen can put it further. Its conduction edge passes over up to as many empty levels that are spread over fewer than ten atoms.", "run_times": ["r²SCAN and HSE06 on the channel's crystal in our DFT code (8 atoms): 120 s on 16 vCPUs (Intel Xeon).", "melt, quench and vibrations of the glass with PET-MAD, 6 runs (102 atoms): 1,194 to 3,096 s each on 4 vCPUs (AMD EPYC, Intel Xeon).", "r²SCAN relaxation of the glass in our DFT code, 6 runs (102 atoms): 363 to 1,024 s each on 16 vCPUs (AMD EPYC, Intel Xeon).", "levels of the glass in our DFT code, once with HSE06 and twice with dielectric-dependent PBE0, 6 runs (102 atoms): 298 to 572 s each on 16 vCPUs (AMD EPYC, Intel Xeon).", "melt and quench of the insulator on the channel with PET-MAD, 10 runs (218 atoms): 620 to 1,267 s each on 16 vCPUs (AMD EPYC, Intel Xeon).", "r²SCAN relaxation of the stack in our DFT code, 10 runs (218 atoms): 246 to 762 s each on 16 vCPUs (AMD EPYC, Intel Xeon)."]}